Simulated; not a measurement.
{"formula": "GdGa2", "space_group": "P6/mmm", "property": "altermagnetism and spin splitting", "method": {"name": "r²SCAN", "program": "dft", "known_error": "Its classing of a given order agreed with a second analysis for all 137 antiferromagnets in our tests, so it is as sure as the calculated order and structure."}, "notes": ["In the calculated order, spins are opposed in half of the Gd–Gd pairs at 4.19 Å and in 2/3 at 5.93 Å. The real crystal's pattern can be another.", "The remaining notes are on the crystal's structure and ground state.", "r²SCAN can choose the wrong magnetic order in a metal."], "caution": "The crystal's structure or ground state is in some doubt; see the notes after the results.", "structure": {"cell": {"a": 4.197, "c": 4.183}, "sites": [["Gd", "1a", 0, 0, 0], ["Ga", "2d", "1/3", "2/3", 0.5]], "relaxed_in": "r²SCAN", "starting_structure": "a measured one from the Crystallography Open Database"}, "values": {"is_altermagnet": false, "largest_spin_moment_within_a_sphere_μB": 7.17}, "ground_state": {"method": "r²SCAN", "program": "dft", "energy_above_hull_meV_per_atom": 0, "magnetic_order": "antiferromagnetic"}, "notes_on_the_results": {"notes": ["It isn't an altermagnet, since a translation takes one spin's atoms to the other's, which makes the two spins' bands the same at every k-point. None of the orders that were searched is one.", "The remaining notes are on the crystal's structure and ground state.", "Learned potentials relaxed some other structures of this formula and put them higher, and DFT didn't calculate them, so one may still be lower."]}}